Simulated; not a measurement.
{"material": "amorphous Sn₅₃Zn₂₄Ga₂₃ oxide", "family": "amorphous oxide semiconductors", "design": {"base": "Sn", "second": "Ga", "second_percent": 23, "third": "Zn", "third_percent": 24, "fourth": null, "fourth_percent": 0}, "nominal_atomic_percent": {"Ga": 8.7, "O": 62.19, "Sn": 20.04, "Zn": 9.07}, "method": "One cell of this glass, which learned potentials quenched from the melt and DFT then relaxed. One cell's values scatter about the glass's. Springs kept the hot anions from pairing. So fast a quench leaves more disorder than a real glass has, and the composition may really crystallise or unmix. VASP then calculated the cells in r²SCAN+rVV10 at one k-point, without spin. A cell counts as relaxed if no force is over 0.15 eV/Å. A learned potential proposes how the ions follow a strain or a field, and directions in which it slides are pinned. That can leave one cell's modulus a fifth too high. The moduli are Voigt's averages, an upper bound. Neighbours are counted within 1.32 times the cation's usual distance to its three nearest anions, and their means are over the cations. The mean bond length averages each kind of bond's median. The formation energy is from the elements' crystals and molecules, whose runs had their own cutoff and k-meshes, with no correction. The electrons' responses are plain r²SCAN's. ε∞ is from our DFT code, by perturbation theory on a 3×3×3 mesh, with the cells as VASP had relaxed them. The ions' part of κ is VASP's, with Born charges from a finite field at one k-point. The spectrum is VASP's, of independent electrons on a 3×3×3 mesh, with the empty bands raised by HSE06's shift. Tauc's line is fitted where α is 30,000 to 200,000 per cm, and no gap is given where it ends well below the cells' lowest transitions. The index is at 633 nm, from our DFT code's ε∞, with that spectrum's dispersion.", "check_against_measurements": {"summary": "Against measurements on dense films and bulk glasses of oxides and oxynitrides, this method's mean error, and its root-mean-square error in a change, were: density 1% low and 5% (45 cases); Young's modulus 18% low and 21% (29 cases); index 1% high and 3% (34 cases); dielectric constant κ 3% low and 37% (76 cases); Tauc gap 13% low and 23% (31 cases, and 1 with no value). Over amorphous materials of all sorts, they were 1% high and 2% for 50 bond lengths, and 1% high and 13% for 53 coordination numbers. No formation energy or thermal conductivity was compared. Those cases had ε∞ from VASP's finite field at one k-point, so the index and κ with our DFT code's ε∞ haven't been compared with measurements.", "properties": {"density": {"bar": "met", "least_change_taken_as_resolved": "12%"}, "Young's modulus": {"bar": "missed, with an error in a change of 21% (23% among films), against a bar of 11% and 64% for predicting no change", "least_change_taken_as_resolved": "26%"}, "refractive index": {"bar": "missed, with an error in a change of 4.1% among films, against a bar of 3.5% and 19% for predicting no change", "least_change_taken_as_resolved": "7%"}, "dielectric constant κ": {"bar": "missed, with an error in a change of 37% (45% among films), against a bar of 15% and 90% for predicting no change", "least_change_taken_as_resolved": "57%"}, "mean bond length": {"bar": "missed, with an error in a change of 2.7% among films, against a bar of 2% and 22% for predicting no change", "least_change_taken_as_resolved": "4%"}, "mean coordination number": {"bar": "missed, with an error in a change of 13% (15% among films), against a bar of 10% and 69% for predicting no change", "least_change_taken_as_resolved": "17%"}}}, "atoms_in_the_cell": {"Ga": 8, "O": 61, "Sn": 20, "Zn": 9}, "density_g_per_cm3": 6.192, "youngs_modulus_gpa": 117.94, "mean_coordination": 5.216, "mean_bond_length_angstrom": 2.031, "formation_energy_ev_per_atom": -1.774, "static_dielectric_constant": 13.88, "refractive_index": 2.092, "bulk_modulus_gpa": 119.31, "shear_modulus_gpa": 44.164, "electronic_dielectric_constant": 4.158, "hse06_gap_between_levels_at_gamma_ev": 2.129, "failures": [], "structure_from_the_learned_potential": {"cubic_cell_side_angstrom": 10.662, "positions_angstrom": {"Ga": [[3.986, 3.152, 2.576], [9.564, 2.074, 0.999], [8.624, 2.055, 3.914], [6.857, 6.299, 9.978], [3.417, 9.974, 2.977], [1.751, 4.556, 4.596], [0.925, 1.587, 3.362], [6.631, 5.288, 3.929]], "O": [[2.606, 4.383, 6.441], [9.011, 8.884, 0.362], [1.159, 8.511, 0.75], [8.859, 3.113, 5.459], [6.198, 3.767, 4.993], [2.052, 0.144, 3.851], [8.289, 8.797, 8.181], [8.031, 1.746, 2.11], [6.203, 6.951, 8.344], [10.036, 0.824, 4.404], [3.954, 1.986, 10.471], [5.047, 10.165, 3.841], [3.851, 9.903, 6.781], [0.662, 5.734, 9.794], [8.247, 3.222, 8.234], [0.333, 0.829, 1.4], [7.82, 4.626, 2.671], [2.383, 2.276, 2.292], [5.517, 2.198, 2.248], [6.251, 7.19, 0.753], [10.12, 6.716, 1.745], [6.172, 8.754, 6.279], [3.568, 4.004, 4.142], [1.351, 5.04, 2.134], [5.685, 4.09, 7.477], [8.704, 6.194, 9.963], [2.912, 7.78, 8.652], [9.343, 0.691, 7.229], [6.348, 4.513, 10.36], [7.139, 1.023, 4.625], [1.839, 0.497, 9.419], [6.29, 10.196, 1.034], [0.366, 8.37, 3.699], [1.12, 2.81, 4.824], [0.247, 8.973, 9.058], [2.982, 6.736, 0.846], [3.424, 10.374, 1.118], [0.23, 3.332, 7.876], [3.363, 4.895, 9.187], [0.711, 6.385, 7.089], [10.48, 5.367, 4.387], [9.239, 1.097, 10.066], [4.018, 6.859, 6.477], [4.279, 1.519, 5.404], [2.085, 6.414, 4.403], [1.39, 1.119, 6.904], [10.118, 2.885, 2.777], [4.041, 4.365, 1.175], [3.814, 2.479, 7.918], [3.235, 8.187, 3.024], [1.53, 3.043, 10.32], [1.019, 9.114, 6.398], [5.283, 6.302, 3.39], [6.399, 1.868, 9.91], [6.36, 0.723, 7.556], [9.461, 3.832, 0.386], [7.302, 6.02, 5.488], [4.589, 9.379, 9.495], [9.24, 8.205, 5.742], [8.712, 5.589, 7.484], [7.829, 9.489, 3.039]], "Sn": [[7.521, 4.227, 6.554], [4.374, 3.408, 5.973], [1.917, 2.314, 8.432], [9.65, 4.575, 9.087], [4.987, 3.458, 9.321], [7.664, 7.413, 6.888], [4.748, 8.317, 7.724], [9.89, 4.875, 2.451], [5.103, 0.357, 10.421], [10.243, 7.454, 10.475], [10.45, 2.108, 6.19], [9.943, 9.418, 7.332], [2.172, 1.269, 0.602], [0.362, 7.199, 5.324], [5.657, 0.079, 5.811], [6.549, 0.407, 2.79], [2.559, 6.022, 7.639], [1.507, 7.279, 2.392], [7.904, 1.286, 8.614], [2.256, 4.888, 0.298]], "Zn": [[7.45, 8.539, 1.385], [2.034, 9.545, 8.107], [3.97, 7.072, 4.542], [6.865, 3.396, 1.314], [2.617, 0.297, 5.661], [9.519, 9.53, 3.809], [3.004, 8.479, 10.578], [4.757, 6.286, 1.565], [10.331, 10.201, 10.604]]}}, "structure_relaxed_by_dft": {"cubic_cell_side_angstrom": 10.644, "positions_angstrom": {"Ga": [[3.989, 3.146, 2.589], [9.548, 2.066, 0.992], [8.598, 2.068, 3.909], [6.843, 6.292, 9.96], [3.413, 9.958, 2.962], [1.743, 4.553, 4.593], [0.916, 1.583, 3.352], [6.615, 5.269, 3.919]], "O": [[2.588, 4.36, 6.453], [8.987, 8.86, 0.358], [1.155, 8.524, 0.747], [8.839, 3.12, 5.46], [6.193, 3.74, 4.988], [2.035, 0.131, 3.836], [8.266, 8.797, 8.172], [8.016, 1.727, 2.099], [6.191, 6.941, 8.323], [10.013, 0.826, 4.405], [3.954, 1.99, 10.452], [5.041, 10.141, 3.836], [3.839, 9.885, 6.773], [0.673, 5.72, 9.763], [8.228, 3.222, 8.222], [0.342, 0.829, 1.403], [7.815, 4.603, 2.666], [2.381, 2.273, 2.29], [5.509, 2.173, 2.25], [6.215, 7.19, 0.742], [10.12, 6.696, 1.722], [6.164, 8.749, 6.264], [3.565, 4.012, 4.149], [1.351, 5.016, 2.147], [5.672, 4.102, 7.471], [8.693, 6.188, 9.942], [2.907, 7.766, 8.644], [9.32, 0.695, 7.211], [6.349, 4.504, 10.344], [7.137, 1.005, 4.629], [1.845, 0.5, 9.4], [6.287, 10.17, 1.029], [0.348, 8.351, 3.681], [1.118, 2.805, 4.82], [0.247, 8.947, 9.03], [2.959, 6.724, 0.841], [3.425, 10.36, 1.101], [0.225, 3.326, 7.864], [3.366, 4.888, 9.181], [0.7, 6.364, 7.078], [10.44, 5.364, 4.383], [9.243, 1.087, 10.04], [4.011, 6.835, 6.469], [4.262, 1.515, 5.385], [2.078, 6.411, 4.408], [1.38, 1.106, 6.894], [10.099, 2.876, 2.772], [4.042, 4.349, 1.168], [3.822, 2.461, 7.903], [3.236, 8.168, 3.016], [1.528, 3.04, 10.297], [1.017, 9.098, 6.369], [5.268, 6.285, 3.378], [6.401, 1.869, 9.902], [6.341, 0.744, 7.542], [9.446, 3.83, 0.38], [7.268, 6.023, 5.478], [4.601, 9.364, 9.469], [9.214, 8.203, 5.727], [8.709, 5.597, 7.464], [7.817, 9.451, 3.045]], "Sn": [[7.505, 4.236, 6.548], [4.363, 3.399, 5.97], [1.922, 2.315, 8.405], [9.635, 4.571, 9.067], [4.98, 3.46, 9.311], [7.651, 7.41, 6.875], [4.739, 8.3, 7.707], [9.875, 4.865, 2.444], [5.103, 0.358, 10.403], [10.234, 7.444, 10.442], [10.429, 2.111, 6.182], [9.924, 9.411, 7.317], [2.174, 1.276, 0.595], [0.358, 7.196, 5.319], [5.643, 0.081, 5.8], [6.549, 0.389, 2.788], [2.548, 6.009, 7.64], [1.504, 7.273, 2.386], [7.895, 1.285, 8.602], [2.249, 4.874, 0.306]], "Zn": [[7.436, 8.506, 1.391], [2.038, 9.543, 8.086], [3.969, 7.06, 4.534], [6.853, 3.378, 1.301], [2.601, 0.282, 5.642], [9.5, 9.532, 3.829], [3.01, 8.478, 10.56], [4.742, 6.263, 1.556], [10.332, 10.168, 10.616]]}}, "run_times": ["r²SCAN response to a field in our DFT code, 4 runs (98 to 103 atoms): 26 to 29 s each on one H100."]}